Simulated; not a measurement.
{"material": "amorphous SiO₂/largely crystalline HfO₂ with an oxide layer of 75% Nd and 25% Dy", "family": "dipole layers between amorphous silica and largely crystalline hafnia", "design": {"dopant": "Dy", "codopant": "Nd", "share": 75}, "added_cations_1e14_per_cm2": {"Dy": 1.81, "Nd": 5.44}, "method": "Learned potentials made this structure. NEP89 quenched the two films, and PET-MAD relaxed them, and then, with every mass set to 25 u, melted the middle of the stack at 5000 K, held it at 3200 K for 4.5 ps, cooled it to 1400 K in 9 ps and then to 100 K, and relaxed it. r²SCAN in our DFT code at 500 eV (PAW, Γ point, dipole correction) then relaxed it for up to 12 steps, towards 0.12 eV/Å. Atoms tagged 0 stayed where the potentials put them, and those tagged 2 moved as one body. The undoped stacks' and crystalline oxides' values were calculated beforehand in our DFT code, with the same PAW files. A threshold shift is the vacuum step of a blank, which is the same stack with a layer of HfO₂, less this stack's. The learned potential is poor for open 4f shells, so it melted Y in place of Dy, and only the DFT relaxation tells the two apart. There Dy is trivalent, with its 4f electrons held in the core, so their levels are left out of the gap. The learned potential is poor for open 4f shells, so it melted La in place of Nd, and only the DFT relaxation tells the two apart. There Nd is trivalent, with its 4f electrons held in the core, so their levels are left out of the gap.", "check_against_measurements": "This method missed its check: for six elements, differences between mean shifts were 0.32 V off, where 0.25 was allowed and predicting no change gives 0.44. That supports a large change's direction, and not its size. The other quantities are unchecked. Measured with Dy alone, in other stacks: about −0.25 V from a 1 nm cap, of which an unknown share reached the interface (Van Elshocht et al., Journal of Vacuum Science and Technology B 27, 209, 2009). No measured shift was compared for Nd.", "limits": "There is no silicon channel, gate metal or fixed charge, and the layer was put at the interface by hand. The potentials have no explicit long-range electrostatics. PET-MAD's energies favour large dipoles more than r²SCAN's do, so it probably exaggerates differences between layers. The slab's free faces can set its gap. The melt's height is fixed by an assumed volume for each oxide, which the added thickness mostly repeats.", "note": "This is one small glass. Its step scatters from glass to glass by 0.6 to 1.2 V, depending on the layer, so only the mean of many is a prediction. A state's shares are as our DFT code divides it among the atoms, and another division would give other shares.", "caution": "Some of these results are doubtful; see the notes after them.", "zero_of_the_shifts": "The blank only adds HfO₂ to HfO₂, which should shift nothing, yet its vacuum step lies 0.26 ± 0.05 V from that of the stack with no layer, for an unknown cause. So the zero of these shifts is unsure by about that much, and those from the blank were mostly more negative than the measured ones.", "threshold_shift_of_all_cells_V": {"mean": -0.584, "standard_error": 0.072, "cells": 128, "mean_from_the_stack_with_no_layer": -0.319}, "r2SCAN": {"vacuum_step_hafnia_less_silica_eV": -2.083, "slab_gap_eV": 4.197, "highest_filled_state_shares": {"O": 0.95, "Si": 0.03, "Hf": 0.0, "Nd": 0.01, "Dy": 0.0}, "lowest_empty_state_shares": {"O": 0.41, "Si": 0.0, "Hf": 0.59, "Nd": 0.0, "Dy": 0.0}, "threshold_shift_V": 0.582, "largest_force_left_eV_per_angstrom": 0.329, "dopants": {"Dy": {"effective_coordination_number": 5.54, "oxygen_bond_angstrom": 2.301, "share_of_its_oxygens_on_Si": 0.73, "share_of_its_oxygens_on_Hf": 0.18}, "Nd": {"effective_coordination_number": 5.16, "oxygen_bond_angstrom": 2.379, "share_of_its_oxygens_on_Si": 0.62, "share_of_its_oxygens_on_Hf": 0.42}}, "Si_O_Si_bridges": 39, "oxygens_on_one_Si": 18, "O_O_bonds": 0}, "structure_from_the_learned_potentials": {"cell_angstrom": [10.5, 10.5, 29.0], "elements": "O Si O O O O Si O O O Si O O O Si O O Si O Si O Si O O O Si O Si Si O Si Si O O O O Si O O O O O Si O O O O O Si Si Si Si O O O O O O O O Si O O Si Si Si O O Si O Si O O Hf O Hf Hf Hf Hf O Hf O Hf Hf O O Hf O Hf O Hf O Hf O O Hf O O O Hf O Hf O O O O O O O O O O Hf O O O O O O O O O O O Hf Hf Hf O Hf O O Hf O O O O Hf O Hf O Hf O O O Nd O O Dy O O O Nd O Nd O Nd Nd O Dy O O Nd O O", "tags": "01010000100110100100010101110100001000111101111011010101101111101001001111221122122112121211222211111221222112212122211112221221111212111222212111111111111111111111", "positions_angstrom": [[2.121, 7.28, 5.058], [6.861, 8.345, 9.74], [10.264, 1.556, 7.793], [8.171, 10.394, 16.451], [2.691, 8.242, 7.547], [8.355, 8.876, 6.612], [4.831, 10.38, 5.942], [0.05, 10.174, 5.832], [9.936, 1.453, 13.68], [6.27, 8.581, 8.18], [0.687, 0.964, 6.569], [2.747, 8.223, 12.024], [1.537, 2.543, 9.581], [10.127, 7.461, 5.429], [1.654, 7.22, 11.346], [0.096, 8.623, 7.845], [5.405, 4.219, 6.208], [5.433, 5.678, 10.027], [1.073, 3.748, 7.398], [0.381, 2.865, 8.552], [3.674, 9.359, 5.363], [9.498, 3.886, 11.043], [3.021, 3.514, 5.535], [8.387, 7.723, 10.067], [0.8, 4.905, 5.074], [6.813, 3.675, 12.012], [4.604, 8.202, 14.079], [6.023, 1.701, 15.86], [0.868, 6.426, 5.642], [6.316, 4.5, 10.691], [1.425, 3.586, 5.822], [3.498, 0.993, 8.164], [4.831, 1.484, 5.468], [4.603, 10.494, 7.534], [6.782, 9.734, 10.531], [6.742, 6.724, 6.451], [9.913, 8.779, 6.383], [4.023, 2.496, 7.766], [3.394, 0.905, 9.793], [3.222, 3.118, 11.488], [1.662, 1.182, 11.902], [0.215, 3.356, 11.986], [6.857, 8.356, 6.694], [3.978, 5.497, 10.68], [1.896, 5.681, 11.942], [9.778, 3.63, 9.454], [8.208, 2.968, 11.471], [1.055, 6.288, 7.26], [3.266, 4.754, 11.912], [9.06, 7.107, 11.447], [1.317, 7.613, 8.15], [9.638, 9.746, 16.618], [0.813, 2.128, 5.419], [0.124, 7.596, 11.754], [2.126, 0.716, 7.312], [6.005, 0.424, 14.832], [4.537, 10.318, 12.437], [6.137, 9.443, 5.698], [0.011, 4.496, 15.376], [1.614, 7.286, 9.709], [3.643, 9.104, 13.116], [9.233, 5.465, 11.275], [8.336, 7.511, 12.824], [5.452, 5.758, 6.821], [0.7, 2.109, 12.955], [3.242, 7.932, 6.03], [4.287, 6.706, 6.214], [5.907, 7.18, 10.368], [4.372, 2.923, 6.223], [5.309, 5.519, 8.428], [2.464, 1.908, 10.682], [10.069, 8.495, 15.777], [4.438, 1.961, 19.708], [7.793, 5.782, 18.291], [2.52, 3.344, 21.921], [4.27, 4.758, 22.407], [4.242, 5.771, 18.353], [9.448, 3.089, 19.786], [4.27, 10.006, 22.42], [6.024, 5.87, 22.127], [6.001, 8.236, 19.829], [9.519, 3.341, 21.925], [0.77, 4.756, 22.407], [2.483, 8.256, 19.834], [9.618, 6.863, 18.265], [2.52, 0.618, 22.124], [9.514, 8.22, 19.878], [4.269, 8.632, 23.892], [0.792, 0.518, 18.695], [7.766, 3.383, 23.88], [4.144, 0.267, 18.371], [4.241, 7.178, 19.946], [9.521, 2.09, 23.509], [2.519, 8.592, 21.937], [4.267, 3.386, 23.878], [0.771, 10.004, 22.42], [7.553, 1.971, 19.785], [7.756, 7.171, 19.938], [9.491, 1.606, 18.278], [0.748, 5.693, 18.689], [9.554, 9.539, 18.286], [7.772, 4.756, 22.41], [0.77, 6.19, 23.938], [7.855, 9.742, 20.247], [4.271, 0.947, 23.937], [6.017, 3.346, 21.923], [6.018, 8.594, 21.937], [0.745, 4.482, 20.272], [7.794, 4.486, 20.213], [0.771, 0.946, 23.939], [0.773, 3.385, 23.878], [2.386, 6.893, 18.206], [2.52, 7.337, 23.516], [0.785, 2.026, 20.044], [7.776, 6.19, 23.94], [9.52, 0.613, 22.129], [6.022, 0.619, 22.126], [1.529, 6.903, 15.068], [0.762, 7.144, 20.169], [1.81, 2.602, 14.055], [0.699, 9.725, 20.306], [9.522, 5.868, 22.122], [9.518, 8.59, 21.936], [4.27, 6.192, 23.936], [5.983, 3.271, 19.808], [7.769, 10.004, 22.422], [6.021, 2.094, 23.507], [4.264, 5.81, 16.357], [2.6, 3.047, 19.726], [6.095, 9.604, 18.373], [9.548, 4.337, 18.22], [2.521, 2.095, 23.506], [4.18, 9.721, 20.163], [2.519, 5.871, 22.122], [7.758, 6.002, 16.264], [2.248, 9.546, 18.301], [7.707, 0.402, 18.535], [7.771, 0.945, 23.942], [9.522, 7.337, 23.516], [0.77, 8.632, 23.892], [6.022, 7.339, 23.518], [4.233, 4.49, 20.19], [7.766, 8.63, 23.894], [4.074, 9.673, 16.636], [6.866, 0.265, 12.42], [5.996, 6.992, 18.143], [0.439, 0.249, 16.546], [3.818, 1.653, 13.582], [6.03, 4.429, 18.169], [5.93, 1.342, 17.479], [2.499, 1.556, 18.227], [5.872, 8.681, 15.927], [7.15, 4.646, 13.238], [9.656, 2.497, 15.797], [7.31, 2.686, 15.688], [9.622, 6.508, 14.632], [2.354, 4.84, 15.252], [2.43, 4.367, 18.181], [2.03, 8.857, 15.888], [3.914, 4.667, 13.381], [2.656, 9.982, 14.109], [6.016, 4.739, 15.157], [4.702, 2.592, 15.427], [5.877, 2.394, 12.462]]}, "structure_after_r2SCAN": {"cell_angstrom": [10.5, 10.5, 29.0], "elements": "O Si O O O O Si O O O Si O O O Si O O Si O Si O Si O O O Si O Si Si O Si Si O O O O Si O O O O O Si O O O O O Si Si Si Si O O O O O O O O Si O O Si Si Si O O Si O Si O O Hf O Hf Hf Hf Hf O Hf O Hf Hf O O Hf O Hf O Hf O Hf O O Hf O O O Hf O Hf O O O O O O O O O O Hf O O O O O O O O O O O Hf Hf Hf O Hf O O Hf O O O O Hf O Hf O Hf O O O Nd O O Dy O O O Nd O Nd O Nd Nd O Dy O O Nd O O", "tags": "01010000100110100100010101110100001000111101111011010101101111101001001111221122122112121211222211111221222112212122211112221221111212111222212111111111111111111111", "positions_angstrom": [[2.121, 7.28, 5.058], [6.641, 8.369, 9.767], [10.264, 1.556, 7.793], [7.325, 9.979, 15.973], [2.691, 8.242, 7.547], [8.355, 8.876, 6.612], [4.831, 10.38, 5.942], [0.05, 10.174, 5.832], [9.381, 1.447, 13.444], [6.27, 8.581, 8.18], [0.687, 0.964, 6.569], [2.519, 8.052, 11.867], [1.477, 2.6, 9.643], [10.127, 7.461, 5.429], [1.397, 7.077, 11.251], [0.096, 8.623, 7.845], [5.405, 4.219, 6.208], [5.256, 5.72, 10.023], [1.073, 3.748, 7.398], [0.381, 2.865, 8.552], [3.674, 9.359, 5.363], [9.326, 3.91, 10.864], [3.021, 3.514, 5.535], [8.136, 7.689, 9.994], [0.8, 4.905, 5.074], [6.789, 3.71, 12.004], [4.455, 8.155, 13.674], [5.36, 1.639, 15.689], [0.868, 6.426, 5.642], [6.194, 4.751, 10.902], [1.425, 3.586, 5.822], [3.498, 0.993, 8.164], [4.831, 1.484, 5.468], [4.603, 10.494, 7.534], [6.562, 9.73, 10.596], [6.742, 6.724, 6.451], [9.913, 8.779, 6.383], [4.023, 2.496, 7.766], [3.268, 0.877, 9.782], [3.014, 2.963, 11.627], [1.314, 1.12, 11.846], [-0.049, 3.36, 11.909], [6.857, 8.356, 6.694], [3.776, 5.28, 10.487], [1.641, 5.516, 11.768], [9.716, 3.675, 9.319], [8.018, 3.009, 11.194], [1.055, 6.288, 7.26], [3.05, 4.646, 11.764], [8.853, 7.091, 11.331], [1.317, 7.613, 8.15], [8.86, 9.515, 16.157], [0.813, 2.128, 5.419], [-0.097, 7.591, 11.562], [2.126, 0.716, 7.312], [5.184, 0.381, 14.676], [4.032, 10.358, 12.254], [6.137, 9.443, 5.698], [-0.394, 4.527, 15.805], [1.538, 7.165, 9.653], [3.331, 9.002, 12.89], [9.065, 5.465, 11.143], [8.08, 7.408, 12.692], [5.452, 5.758, 6.821], [0.228, 2.034, 12.813], [3.242, 7.932, 6.03], [4.287, 6.706, 6.214], [5.569, 7.267, 10.343], [4.372, 2.923, 6.223], [5.309, 5.519, 8.428], [2.302, 1.807, 10.709], [9.421, 8.254, 15.416], [3.568, 1.651, 19.31], [6.941, 5.53, 17.895], [1.676, 3.028, 21.409], [3.426, 4.442, 21.895], [3.418, 5.487, 17.893], [8.619, 2.821, 19.321], [3.426, 9.689, 21.908], [5.18, 5.554, 21.615], [5.154, 7.972, 19.36], [8.675, 3.024, 21.413], [-0.074, 4.439, 21.895], [1.604, 7.912, 19.305], [8.76, 6.576, 17.735], [1.676, 0.302, 21.612], [8.728, 7.895, 19.365], [3.425, 8.315, 23.38], [-0.022, 0.244, 18.234], [6.922, 3.066, 23.368], [3.321, -0.045, 17.937], [3.369, 6.874, 19.452], [8.677, 1.773, 22.997], [1.675, 8.276, 21.425], [3.423, 3.07, 23.366], [-0.073, 9.687, 21.908], [6.797, 1.664, 19.436], [6.936, 6.892, 19.485], [8.679, 1.37, 17.795], [-0.112, 5.311, 17.93], [8.772, 9.3, 17.825], [6.928, 4.44, 21.898], [-0.074, 5.874, 23.426], [7.056, 9.434, 19.777], [3.427, 0.631, 23.425], [5.173, 3.029, 21.411], [5.174, 8.277, 21.425], [-0.114, 4.193, 19.648], [6.917, 4.2, 19.744], [-0.073, 0.63, 23.427], [-0.071, 3.068, 23.366], [1.546, 6.618, 17.579], [1.676, 7.021, 23.004], [-0.034, 1.724, 19.58], [6.932, 5.873, 23.428], [8.676, 0.296, 21.617], [5.178, 0.302, 21.614], [0.88, 6.727, 14.525], [-0.061, 6.792, 19.553], [1.207, 2.479, 14.053], [-0.126, 9.399, 19.815], [8.678, 5.552, 21.61], [8.674, 8.273, 21.424], [3.426, 5.875, 23.424], [5.164, 2.908, 19.255], [6.925, 9.687, 21.91], [5.177, 1.778, 22.996], [3.624, 5.659, 15.91], [1.789, 2.764, 19.232], [5.314, 9.396, 17.959], [8.527, 4.034, 17.74], [1.677, 1.778, 22.994], [3.347, 9.392, 19.682], [1.675, 5.554, 21.61], [6.876, 6.022, 15.849], [1.406, 9.277, 17.825], [6.945, 0.138, 18.144], [6.927, 0.628, 23.43], [8.678, 7.02, 23.004], [-0.074, 8.315, 23.38], [5.178, 7.023, 23.006], [3.454, 4.177, 19.702], [6.922, 8.314, 23.382], [3.357, 9.286, 16.311], [6.331, 0.295, 12.465], [5.169, 6.766, 17.724], [-0.419, 0.111, 16.076], [3.118, 1.305, 13.699], [5.231, 4.185, 17.678], [5.224, 1.248, 17.293], [1.688, 1.276, 17.736], [5.305, 8.316, 15.714], [7.317, 4.498, 13.344], [9.045, 2.463, 15.593], [6.718, 2.51, 15.506], [8.883, 6.236, 14.458], [1.796, 4.776, 14.865], [1.756, 4.088, 17.691], [1.295, 8.538, 15.533], [3.655, 4.779, 13.236], [2.235, 9.724, 13.91], [5.407, 4.518, 14.772], [4.072, 2.578, 15.29], [5.8, 2.522, 12.49]]}, "notes_on_the_results": {"known_limit": "Where our DFT code holds a lanthanide's 4f shell in the core, it uses pslibrary's PAW files with an added f projector. That projector was set by agreement with VASP, so a repeat in VASP isn't wholly independent. "}, "run_times": ["melt and quench of 2 cells with the learned potential PET-MAD, 64 runs (164 atoms): 2,217 to 6,336 s each on 4 vCPUs (AMD EPYC, Intel Xeon).", "r²SCAN relaxation in our DFT code, 128 runs (164 atoms): 153 to 1,060 s each on 16 vCPUs (AMD EPYC, Intel Xeon).", "HSE06 single point in our DFT code, 4 runs (164 atoms): 430 to 1,171 s each on 16 vCPUs (AMD EPYC, Intel Xeon)."]}